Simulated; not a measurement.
{"formula": "Zr4Ga3", "space_group": "P6/mmm", "property": "Bader charges", "method": {"name": "r²SCAN, with Bader's analysis of the density", "program": "our DFT code", "known_error": "In our tests on over 100 crystals, our DFT code's and VASP's mean charges of an element differed by 0.01 e in the median, and by about 0.3 e at most, in perchlorates, where our DFT code's match a calculation with all the electrons."}, "notes": ["Sites are numbered by element in the order of the structure's list, and are given only where an element's atoms differ by 0.05 e or more.", "A Bader charge is not an oxidation state: in a salt it's usually smaller, and in an alloy it also counts how the atoms share the space.", "Our own script averages the atoms' charges, and gives any maximum of the density on a bond between two like atoms of a non-metal or metalloid to those atoms.", "Electrons between the atoms, as in an electride, count as an atom's unless the density has a maximum there."], "values": {"mean_charges_e": {"Zr": 0.71, "Ga": -0.95}, "charges_of_unlike_sites_e": {"Zr1": 0.89, "Zr2": 0.54}, "mean_basin_volumes_Å3": {"Zr": 18.4, "Ga": 20.2}}, "structure": {"cell": {"a": 5.401, "c": 5.3}, "sites": [["Zr", "2c", "1/3", "2/3", 0], ["Zr", "2e", 0, 0, 0.2413], ["Ga", "3g", 0.5, 0, 0.5]], "relaxed_in": "r²SCAN", "starting_structure": "a calculated one from the Alexandria database"}, "ground_state": {"method": "r²SCAN", "program": "our DFT code", "energy_above_hull_meV_per_atom": 62, "magnetic_order": "none"}, "run_times": {"this_property": ["Our DFT code, r²SCAN single point with Bader charges (7 atoms, 810 k-points): 19 s on 4 vCPUs (AMD EPYC)."]}}